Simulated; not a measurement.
{"formula": "BaAu2SiSe3S", "space_group": "P1", "property": "Seebeck coefficient against doping and temperature", "of": {"carriers": "holes"}, "method": {"name": "Boltzmann equation at a constant relaxation time, on r²SCAN's bands with spin–orbit coupling and without rVV10", "program": "The DFT code and BoltzTraP2 26.3.1", "known_error": "In our tests on 18 doped crystals with gaps under 1 eV in r²SCAN, it missed 76 measured coefficients by 24 μV/K in the median, and nine in ten by under 100."}, "notes": ["BoltzTraP2 interpolated the bands from 418 k-points that symmetry leaves distinct, and misses further points near the edges by about 1 meV.", "Each mass is that of one parabolic band with as many holes and the same conductivity or Seebeck coefficient.", "The values without an axis are for grains of all orientations side by side. In so low a symmetry the axes are the conductivity's principal ones, which are found anew at each doping and temperature.", "While one sign of carrier conducts, the coefficient depends on how the relaxation time changes with energy, and not on its length. The second set of values has scattering in proportion to the density of states, which in doped crystals missed measurements by more, nearly always falling short, and sometimes had the wrong sign.", "The highest power factor is sought among the dopings of 10¹⁷ to 10²¹ per cm³ that give the coefficient the carriers' own sign, and leave the Fermi level within 0.5 eV of the gap.", "Doping only moves the Fermi level in the static crystal's bands, which is crude at 10²¹ per cm³. Phonon drag and polarons are left out, and whether the crystal can be so doped or so heated isn't calculated."], "caution": "Some of these results are doubtful; see the notes after them.", "structure": {"cell": {"a": 6.518, "b": 6.527, "c": 6.517, "alpha": 74.21, "beta": 60.23, "gamma": 60.78}, "sites": [["Ba", "1a", 0, 0, 0], ["Au", "1a", 0.1731, 0.3166, 0.3244], ["Au", "1a", 0.8344, 0.6671, 0.6837], ["Si", "1a", 0.4877, 0.5002, 0.5113], ["Se", "1a", 0.4648, 0.5118, 0.1677], ["Se", "1a", 0.5375, 0.8301, 0.4942], ["Se", "1a", 0.8411, 0.1634, 0.5232], ["S", "1a", 0.1521, 0.4924, 0.8264]], "relaxed_in": "r²SCAN+rVV10", "starting_structure": "a calculated one from the Open Quantum Materials Database"}, "values": {"net_doping_per_cm3": [1e+18, 1e+19, 1e+20, 1e+21], "seebeck_coefficient_microvolt_per_K": {"300 K": [422, 228, 74, null], "600 K": [507, 310, 131, null], "900 K": [546, 361, 174, 50]}, "seebeck_coefficient_with_scattering_by_density_of_states_microvolt_per_K": {"300 K": [377, 187, 46, null], "600 K": [459, 264, 90, null], "900 K": [481, 309, 124, -19]}, "seebeck_coefficient_by_axis_microvolt_per_K": {"best conducting": {"300 K": [421, 227, 72, null], "600 K": [505, 308, 129, null], "900 K": [547, 357, 170, 39]}, "second": {"300 K": [418, 224, 71, null], "600 K": [502, 306, 127, null], "900 K": [544, 356, 169, 54]}, "third": {"300 K": [439, 245, 87, null], "600 K": [531, 334, 152, null], "900 K": [549, 389, 201, 72]}}, "conductivity_over_relaxation_time_1e18_per_ohm_m_s": {"300 K": [0.058, 0.58, 5.5, null], "600 K": [0.056, 0.56, 5.3, null], "900 K": [0.053, 0.52, 4.9, 30]}, "conductivity_over_relaxation_time_by_axis_1e18_per_ohm_m_s": {"best conducting": {"300 K": [0.097, 0.97, 9.1, null], "600 K": [0.092, 0.92, 8.6, null], "900 K": [0.086, 0.84, 7.9, 44]}, "second": {"300 K": [0.061, 0.61, 5.5, null], "600 K": [0.057, 0.56, 5.2, null], "900 K": [0.052, 0.51, 4.8, 28]}, "third": {"300 K": [0.017, 0.17, 2.0, null], "600 K": [0.019, 0.19, 2.1, null], "900 K": [0.021, 0.2, 2.1, 18]}}, "undoped_seebeck_coefficient_microvolt_per_K": {"600 K": -200, "900 K": -147}, "undoped_seebeck_coefficient_with_scattering_by_density_of_states_microvolt_per_K": {"600 K": -549, "900 K": -370}, "undoped_seebeck_coefficient_by_axis_microvolt_per_K": {"best conducting": {"600 K": 49, "900 K": 35}, "second": {"600 K": -676, "900 K": -466}, "third": {"600 K": -46, "900 K": -59}}, "undoped_conductivity_over_relaxation_time_1e18_per_ohm_m_s": {"600 K": 0.00022, "900 K": 0.0093}, "undoped_conductivity_over_relaxation_time_by_axis_1e18_per_ohm_m_s": {"best conducting": {"600 K": 0.00027, "900 K": 0.011}, "second": {"600 K": 0.0002, "900 K": 0.0087}, "third": {"600 K": 0.00018, "900 K": 0.0078}}, "undoped_carriers_of_each_sign_per_cm3": {"600 K": 1500000000000000.0, "900 K": 6.8e+16}, "fermi_level_below_the_valence_band_top_eV": {"300 K": [-0.06, 0.0, 0.13, null], "600 K": [-0.18, -0.05, 0.11, null], "900 K": [-0.32, -0.14, 0.08, 0.48]}, "conductivity_mass_in_electron_masses": {"300 K": [0.49, 0.48, 0.51, null], "600 K": [0.5, 0.51, 0.53, null], "900 K": [0.54, 0.54, 0.57, 0.95]}, "seebeck_mass_in_electron_masses": {"300 K": [0.57, 0.57, 0.55, null], "600 K": [0.55, 0.55, 0.55, null], "900 K": [0.55, 0.55, 0.55, 0.57]}, "highest_power_factor_over_relaxation_time_1e10_W_per_m_K2_s": {"300 K": 3.6, "600 K": 9.2, "900 K": 15}, "doping_at_that_power_factor_per_cm3": {"300 K": 3e+19, "600 K": 8e+19, "900 K": 1e+20}, "seebeck_coefficient_at_that_power_factor_microvolt_per_K": {"300 K": 138, "600 K": 144, "900 K": 152}, "gap_of_these_bands_eV": 0.98}, "ground_state": {"method": "r²SCAN+rVV10", "program": "dft", "energy_above_hull_meV_per_atom": 46, "magnetic_order": "none"}, "notes_on_the_results": {"notes": ["The undoped crystal's own electrons and holes change the coefficient by 10 μV/K or more up to 10¹⁸ per cm³ at 900 K, and the second set's often at heavier doping and lower temperature too. Those values hang on the gap, and on giving electrons and holes the same relaxation time. r²SCAN usually makes a gap too narrow. HSE06 gives these bands a gap of 1.41 eV.", "The bands have a gap of 0.98 eV, against a gap of 1.03 eV without spin–orbit coupling.", "Within 0.3 eV of their top, the valence bands have maxima at the zone-boundary point k = (0, 0.5, 0.5) (one valley). Here k is in the reciprocal axes of the conventional cell. Valleys with a barrier of under 15 meV between them count as one.", "The undoped values hang on the gap, and the coefficient above all on the assumption that electrons and holes have the same relaxation time. At 600 and 900 K they hold only for a perfect crystal, since a real one's defects can outnumber so few carriers. At 300 K the gap is too wide for the sums to give them.", "A null Seebeck coefficient at one doping is where the Fermi level would lie over 0.5 eV beyond the gap, which wasn't calculated.", "The remaining notes are on the crystal's structure and ground state.", "At its size, the gap in r²SCAN+rVV10 is typically 20 to 40% too narrow, by our tests, and can be under half the real one."]}, "run_times": {"this_property": ["r²SCAN single point (8 atoms, 4×4×4 k-mesh): 18 s on 4 vCPUs (AMD EPYC).", "r²SCAN single point (8 atoms, 6×6×6 k-mesh): 21 s on 16 vCPUs (AMD EPYC).", "r²SCAN single point with band energies (8 atoms, 4×4×4 k-mesh, bands at 228 k-points): 18 s on 16 vCPUs (AMD EPYC).", "r²SCAN single point with band energies (8 atoms, 4×4×4 k-mesh, bands at 30 k-points): 26 s on 4 vCPUs (AMD EPYC).", "r²SCAN+SOC single point with band energies, 3 runs (8 atoms, 4×4×4 k-mesh): from 48 s (bands at 149 k-points) to 52 s (bands at 193 k-points) on 16 vCPUs (AMD EPYC), summing to 2.5 min.", "BoltzTraP2, band interpolation and Boltzmann transport (8 atoms, 8 bands, 418 irreducible k-points): 9 s on 4 vCPUs (AMD EPYC).", "BoltzTraP2, band interpolation and search for valleys (8 atoms, 8 bands, 418 irreducible k-points): 4 s on 4 vCPUs (AMD EPYC).", "Together these used 54 vCPU-minutes."]}}